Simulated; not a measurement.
{"formula": "MgCd4S5", "space_group": "R3m", "property": "Seebeck coefficient against doping and temperature", "of": {"carriers": "holes"}, "method": {"name": "Boltzmann equation at a constant relaxation time, on HSE06's bands with spin–orbit coupling, as our own script fitted them to its levels and r²SCAN's", "program": "The DFT code and BoltzTraP2 26.3.1", "known_error": "In our only tests with gaps over 1 eV in r²SCAN, on three oxides and TiCoSb, whose gaps reach 2.2 eV, it fell short of all 14 measured coefficients, typically by a third. Our checks add no k-points between the lines that a note describes, so a value can occasionally be off by several times what they show, above all where many bands cross near an edge, as in a supercell."}, "notes": ["Each mass is that of one parabolic band with as many holes and the same conductivity or Seebeck coefficient.", "While one sign of carrier conducts, the coefficient depends on how the relaxation time changes with energy, and not on its length. The second set of values has scattering in proportion to the density of states, which in doped crystals missed measurements by more, nearly always falling short, and sometimes had the wrong sign.", "Doping only moves the Fermi level in the static crystal's bands, which is crude at 10²¹ per cm³. Phonon drag and polarons are left out, and whether the crystal can be so doped or so heated isn't calculated.", "The remaining notes are on the crystal's structure and ground state.", "The gap in r²SCAN+rVV10 is typically 20 to 30% too narrow, by our tests."], "caution": "Some of these results are doubtful; see the notes after them.", "values": {"net_doping_per_cm3": [1e+18, 1e+19, 1e+20, 1e+21], "seebeck_coefficient_microvolt_per_K": {"300 K": [550, 354, 173, 59], "600 K": [648, 450, 258, 113], "900 K": [715, 517, 322, 157]}, "seebeck_coefficient_with_scattering_by_density_of_states_microvolt_per_K": {"300 K": [482, 290, 135, 14], "600 K": [588, 391, 201, 54], "900 K": [644, 446, 252, 90]}, "seebeck_coefficient_by_axis_microvolt_per_K": {"a": {"300 K": [549, 354, 172, 55], "600 K": [642, 444, 251, 106], "900 K": [707, 509, 314, 151]}, "c": {"300 K": [579, 387, 240, 97], "600 K": [772, 574, 379, 164], "900 K": [810, 611, 411, 197]}}, "conductivity_over_relaxation_time_1e18_per_ohm_m_s": {"300 K": [0.022, 0.21, 2.1, 18], "600 K": [0.02, 0.2, 2.0, 18], "900 K": [0.019, 0.19, 1.9, 18]}, "conductivity_over_relaxation_time_by_axis_1e18_per_ohm_m_s": {"a": {"300 K": [0.032, 0.31, 3.0, 24], "600 K": [0.028, 0.28, 2.8, 24], "900 K": [0.026, 0.26, 2.6, 23]}, "c": {"300 K": [0.0015, 0.015, 0.14, 5.8], "600 K": [0.0028, 0.028, 0.31, 6.4], "900 K": [0.0045, 0.045, 0.48, 6.8]}}, "fermi_level_below_the_valence_band_top_eV": {"300 K": [-0.1, -0.04, 0.04, 0.21], "600 K": [-0.26, -0.14, -0.01, 0.2], "900 K": [-0.44, -0.26, -0.07, 0.17]}, "conductivity_mass_in_electron_masses": {"300 K": [1.3, 1.3, 1.4, 1.6], "600 K": [1.4, 1.4, 1.4, 1.6], "900 K": [1.5, 1.5, 1.5, 1.6]}, "seebeck_mass_in_electron_masses": {"300 K": [1.6, 1.6, 1.6, 2.0], "600 K": [1.7, 1.7, 1.7, 2.1], "900 K": [1.9, 1.9, 1.9, 2.2]}, "highest_power_factor_over_relaxation_time_1e10_W_per_m_K2_s": {"300 K": 6.3, "600 K": 23, "900 K": 44}, "doping_at_that_power_factor_per_cm3": {"300 K": 1e+20, "600 K": 1e+21, "900 K": 1e+21}, "seebeck_coefficient_at_that_power_factor_microvolt_per_K": {"300 K": 148, "600 K": 113, "900 K": 157}, "gap_of_these_bands_eV": 2.37}, "structure": {"cell": {"a": 4.108, "c": 50.325}, "sites": [["Mg", "3a", 0, 0, 0], ["Cd", "3a", 0, 0, 0.2], ["Cd", "3a", 0, 0, 0.398], ["Cd", "3a", 0, 0, 0.6008], ["Cd", "3a", 0, 0, 0.7991], ["S", "3a", 0, 0, 0.1497], ["S", "3a", 0, 0, 0.3476], ["S", "3a", 0, 0, 0.5506], ["S", "3a", 0, 0, 0.7488], ["S", "3a", 0, 0, 0.9515]], "relaxed_in": "r²SCAN+rVV10", "starting_structure": "a calculated one from the Alexandria database"}, "ground_state": {"method": "r²SCAN+rVV10", "program": "dft", "energy_above_hull_meV_per_atom": 16, "magnetic_order": "none"}, "notes_on_the_results": {"notes": ["The bands are r²SCAN's, corrected by a fit to HSE06's own levels at 34 k-points. Near the edges the fit misses a point that is left out of it by about 2 meV, on average.", "The bands have a gap of 2.37 eV, against a gap of 1.82 eV in r²SCAN with spin–orbit coupling.", "The sums count the calculated bands' states within 1.2 eV of the band edges, with BoltzTraP2's limit on the Fermi function's argument (fd._FD_XMAX) set to 60. For the second set, our script finds the mean squared velocity at each energy in bins of 0.005 meV, on up to eight randomly shifted k-meshes.", "BoltzTraP2 interpolated the bands from 602 k-points that symmetry leaves distinct, and misses further points near the edges by about 1 meV. The crystal's lattice planes lie up to 16.8 Å apart, so each k-point near a band edge was put on a line of 16 across the zone, at right angles to those planes. As a check, the sums were repeated with lines of half as many, and with a Fourier series that is smoother from one line to the next, each time with other random shifts. That changes the given tables of Seebeck coefficients and conductivities by 2% or less, with a coefficient's size taken as at least 86 μV/K and at most 500.", "The values without an axis are for grains of all orientations side by side. It can conduct under 5% as well along c as it does at best, so the coefficient there is of little use.", "The highest power factor is sought among the dopings of 10¹⁷ to 10²¹ per cm³ that give the coefficient the carriers' own sign, and leave the Fermi level within 0.5 eV of the gap. At 600 and 900 K it is still rising at one of those limits."]}, "run_times": {"this_property": ["r²SCAN single point, 2 runs (10 atoms): 7 s (49 k-points) and 14 s (196 k-points) on 4 vCPUs (AMD EPYC).", "r²SCAN single point with band energies, 2 runs (10 atoms, 49 k-points): 8 s (bands at 3 k-points) and 14 s (bands at 28 k-points) on 4 vCPUs (AMD EPYC).", "r²SCAN+SOC single point with band energies, 8 runs (10 atoms, 49 k-points): from 19 s (bands at 24 k-points) to 5.4 min (bands at 105 k-points) on 16 vCPUs, summing to 18 min.", "r²SCAN+SOC single point with band energies (10 atoms, 49 k-points, bands at 4 k-points): 22 s on 4 vCPUs (AMD EPYC).", "Gaussian-process model of a hybrid's correction to the bands, 3 runs: 2 s each on 4 vCPUs (AMD EPYC), summing to 6 s.", "HSE06+SOC single point with band energies, 2 runs (10 atoms, 16 k-points, light settings): 4.4 min (bands at 18 k-points) and 9.0 min (bands at 12 k-points) on 16 vCPUs.", "BoltzTraP2, band interpolation and Boltzmann transport, 3 runs (10 atoms, 24 bands): from 27 s (310 irreducible k-points) to 59 s (602 irreducible k-points) on 4 vCPUs (AMD EPYC), summing to 2.3 min.", "Together these used 8.7 vCPU-hours."]}}